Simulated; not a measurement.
{"formula": "SrPdGa3", "space_group": "Cmcm", "property": "barrier to an atom's migration", "of": {"atom": "Ga", "mechanism": "vacancy", "path": "the easiest"}, "method": {"name": "r²SCAN in a supercell, on paths from nudged elastic bands in the learned potential PET-MAD", "program": "The DFT code, with UPET 0.3.1 and ASE 3.30 for the paths", "known_error": "For vacancies in eight pure metals in our tests, plain r²SCAN missed measured barriers by 0.12 eV on average."}, "notes": ["The barrier is the least energy, above the lowest form of one isolated vacancy, at which the hops that were found join into an endless path. The energy to make the vacancy, its binding to other defects, and zero-point motion are left out.", "The supercell has 60 atoms and repeats every 10.5 Å, with the crystal's lattice held. The vacancy is neutral, since the crystal is a metal.", "The potential's own figures and the size corrections come from structures that the learned potential PET-MAD relaxed and DFT didn't. The potential was trained on r²SCAN.", "Each energy has its own size correction, for the strain between the defect and its periodic copies, which the potential finds in a cell of 240 atoms.", "An element's sites are numbered in the order in which the structure lists them.", "The search follows a limited number of forms and hops, and can miss a lower path.", "Fixed settings of the search for hops, unless a run says otherwise: BFGS relaxes the defect's forms to 0.015 eV/Å or for 150 steps, whichever comes first. Each hop is first relaxed halfway along, in up to 5 of the roomiest ways past the atoms in between. Only hops that may bear on a barrier, and a few more, get a band, by one of those ways. Another way gets one only if its middle lies below that band's top, so a lower way can be missed. A band starts with 5 to 9 images between its ends, and has springs of 1 eV/Å² and the improved tangent. FIRE moves it to 0.3 eV/Å or for 25 steps, and then, with its top image climbing and looser limits for the others, to 0.04 eV/Å or for 80 steps. A band that passes a resting place is split there. A top image that hasn't settled is then moved on its own, by BFGS. A hop is given up if its ends relax to other places, if over 0.12 eV/Å is left on its top image, or if an atom jumps over 2.2 Å between images. In a larger cell BFGS relaxes each form and saddle to 0.01 eV/Å or for 110 steps, with a saddle kept from moving along its unstable mode, or along its band if none is found. It counts as lost there if its fastest atom's distance to one of its 4 nearest neighbours changes by over 0.3 Å. Any band still running 120 minutes into the search is stopped, and so is any relaxation at 180 minutes.", "Fixed settings of the denser bands in PET-MAD: up to 12 hops that still have no saddle, and may decide the easiest path or the barrier that was asked for, get such bands from two starts, and keep the lower. Those have 7 to 35 images between their ends, whatever number the run has set, and springs of 5 eV/Å². FIRE moves them whole for up to 250 steps, and only then do their top images climb, by BFGS. They are given up 220 minutes into the search, and in this potential the search's other two limits on time are 180 minutes longer than usual.", "Fixed settings of DFT's correction of a hop: it takes up to 10 quasi-Newton steps, which start from the potential's force constants and move no atom over 0.2 Å. They end once the next is predicted to change the energy by under 0.02 eV, or 0.06 after the last that is allowed, and that change is added. A saddle whose first forces reach 0.15 eV/Å (rms) is also tested by a step off it, if any step is left."], "caution": "Some of these results are doubtful; see the notes after them.", "structure": {"cell": {"a": 6.431, "b": 10.451, "c": 5.991}, "sites": [["Sr", "4c", 0, 0.2351, 0.25], ["Pd", "4c", 0, 0.9011, 0.25], ["Ga", "4c", 0, 0.6599, 0.25], ["Ga", "8e", 0.2804, 0, 0]], "relaxed_in": "r²SCAN", "starting_structure": "a calculated one from the Materials Project"}, "values": {"barrier_eV": 0.72, "path_crosses_the_crystal": "along c", "hops_calculated_in_DFT": [{"between": "Ga1 and Ga2", "length_Å": 2.65, "saddle_above_the_lowest_form_eV": 0.72}], "neighbours_of_the_moving_atom": {"at_the_limiting_saddle": "2 Ga at 2.51 Å, 1 more Ga at 3.00 Å, 2 Sr at 3.16 Å and 3 Pd at 3.17 to 3.66 Å", "nearest_other_atom_there": "Ga at 3.47 Å", "nearest_Ga_there_had_they_not_moved": "2.37 to 2.40 Å", "nearest_Ga_when_it_is_on_its_lattice_site": "5 at 2.65 to 3.00 Å"}, "size_correction_in_the_barrier_eV": 0.0, "by_the_learned_potential_alone": {"barrier_eV": 0.7, "energies_along_the_limiting_hop_without_size_correction_eV": [0.0, 0.12, 0.45, 0.69, 0.6, 0.38, 0.25], "limiting_hop_bows_by_Å": 0.1}}, "ground_state": {"method": "r²SCAN", "program": "dft", "energy_above_hull_meV_per_atom": 0, "magnetic_order": "none"}, "notes_on_the_results": {"notes": ["As the potential relaxes it, without DFT, the vacancy is lowest at Ga1. It is 0.25 eV higher at Ga2.", "For the vacancy, DFT's energy is that of a structure which the potential relaxed and DFT didn't, since DFT's forces on it were already small. Only hops between Ga's own sites were tried, though in an alloy a path through another element's may be lower.", "On the potential's vacancy and saddle, r²SCAN found forces of 0.05 eV/Å (rms). Relaxing the saddle in r²SCAN moved atoms by up to 0.16 Å. That took 1 step for the saddle.", "Of 12 candidate hops, the potential has a finished band for 7. With no correction for the cell's size, it has the limiting hop's top at 0.69 eV. The lowest hops that this calculation left to the potential are one from Ga2 to Ga2, of 3.00 Å along c, with its top at 1.27 eV; one from Ga2 to Ga2, of 2.82 Å along a, at 1.31 eV; one from Ga2 to Ga2, of 3.61 Å along a, at 1.81 eV. Those with no finished band include one from Ga2 to Ga2, of 5.24 Å in the ab plane, whose roughly relaxed middle lies at 3.31 eV.", "No barrier is given for all three directions, since the lowest path that was found between Ga's own sites needs a hop of 4.26 Å, while Pd's lie 2.52 Å from them, so that a cycle of jumps through those, which isn't tried, may be lower.", "In the supercell the potential has 0.69 eV for the saddle that limits its own easiest path, and on the same structures, with no atom moved, a second potential, PET-OMat, has 0.62 eV."]}, "run_times": {"this_property": ["The learned potential PET-MAD, relaxations and nudged elastic bands for a vacancy's hops, then single points of the smaller cell in PET-OMat (59 atoms, at least 7 paths, minima and saddles relaxed again with 239 atoms): 4.3 min on 16 vCPUs (AMD EPYC).", "The learned potential PET-MAD, finite-difference Hessian to precondition DFT's steps, 2 runs (59 atoms): 32 to 33 s each on 4 vCPUs (Intel Xeon).", "r²SCAN single point, 3 runs (59 atoms, 48 k-points): 63 s to 2.2 min each on 16 vCPUs (AMD EPYC), summing to 5.3 min.", "Together these used 2.6 vCPU-hours."]}}